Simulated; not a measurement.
{"formula": "Sc0.75Cr0.25N", "space_group": "Fm-3m", "property": "random alloy", "of": {"alloy": "Sc1-xCrxN", "x": 0.25}, "method": {"name": "r²SCAN on a special quasirandom cell of 64 atoms, at 0 K and without the entropy of mixing; the gap is HSE06's without spin–orbit coupling, from that cell's highest filled level to its lowest empty one", "program": "The DFT code, and icet 4.0 for the arrangement", "known_error": "In our tests on 44 magnetic insulators of 3d metals, HSE06 missed the measured gap, mostly an edge of absorption, by 0.7 eV on average, and was usually too wide."}, "notes": ["The gap is that of one small arrangement, whose outermost levels may lie on a few atoms, so it can differ in a larger cell.", "The cell's spins were started in the antiferromagnetic order that was found for CrN. No other start was tried, so a lower state may exist, and a real alloy's spins may be disordered. The mixing energy is taken from each end member's own lowest state, which for ScN has no moments.", "Without a U, r²SCAN's gap in a compound with moments on an open d shell can be several times too narrow, or missing.", "HSE06 can hold up the moments of an open d shell, and open a false gap in a compound that is really a metal, or make a real gap far too wide.", "r²SCAN can choose the wrong magnetic order for an end member, or give one to a crystal that really has none.", "The distances are means over each shared site's 6 nearest atoms.", "Our list of phases has no other structure of this formula, so none was compared."], "values": {"band_gap_eV": 1.38, "mixing_energy_meV_per_atom": 20.5, "interaction_parameter_eV_per_shared_site": 0.218, "formation_energy_eV_per_atom": -1.83, "net_spin_moment_μB_per_atom": 0.0, "mean_sizes_of_spin_moments_in_atomic_spheres_μB": {"Cr": 2.39}, "density_g_per_cm3": 4.7, "volume_Å3_per_atom": 10.72, "volume_above_vegards_law_percent": 0.1, "mean_nearest_neighbour_distances_Å": {"Sc–N": 2.22, "Cr–N": 2.16}}, "structure": {"cell": {"a": 4.41}, "sites": [[{"Sc": 0.75, "Cr": 0.25}, "4a", 0, 0, 0], ["N", "4b", 0.5, 0.5, 0.5]], "relaxed_in": "r²SCAN", "starting_structure": "one between the relaxed ScN and CrN, both begun in the structure of ScN, which is a measured one from the Crystallography Open Database"}, "ground_state": {"method": "r²SCAN", "program": "dft", "energy_above_hull_meV_per_atom": 29}, "notes_on_the_results": {"notes": ["Among measured and predicted phases the hull is of ScN (Fm-3m) and ScCrN2 (Fd-3m), and lies 9 meV per atom below the end members in this structure, from which the mixing energy is taken.", "The search for the arrangement kept half of the Cr atoms on the sites of each direction of spin, as a random alloy has them on average.", "The structure is the supercell's average, in ScN's symmetry, and the atoms lie up to 0.11 Å from its sites. A learned potential took the relaxation's first steps, and DFT finished it.", "The formation energy is relative to antiferromagnetic bcc Cr, hcp Sc (ferromagnetic in r²SCAN, unlike the real metal; the moments lower it by about 40 meV per atom) and N₂ molecules."]}, "run_times": {"this_property": ["r²SCAN single point, 20 runs: from 2 s (2 atoms, 7×7×7 k-mesh, spin-polarised) to 16 s (8 atoms, 864 k-points, spin-polarised, light settings) on 4 vCPUs (AMD EPYC), summing to 1.9 min.", "r²SCAN single point, 3 runs (spin-polarised): from 7 s (8 atoms, 1,024 k-points, light settings) to 9.8 min (64 atoms, 54 k-points) on 16 vCPUs, summing to 10 min.", "r²SCAN relaxation, 6 runs: from 2 s (2 atoms, 9×9×9 k-mesh, 4 steps) to 11 s (2 atoms, 22×22×22 k-mesh, spin-polarised, 4 steps) on 4 vCPUs (AMD EPYC), summing to 50 s.", "r²SCAN relaxation, 4 runs (spin-polarised): from 7 s (8 atoms, 240 k-points, 7 steps) to 7.2 min (64 atoms, 36 k-points, 5 steps) on 16 vCPUs, summing to 7.6 min.", "r²SCAN single point with band energies, 4 runs: from 2 s (2 atoms, 10×10×10 k-mesh, bands at 12 k-points) to 14 s (8 atoms, 864 k-points, bands at 24 k-points, spin-polarised) on 4 vCPUs (AMD EPYC), summing to 30 s.", "r²SCAN single point with band energies, 3 runs (spin-polarised): from 11 s (8 atoms, 864 k-points, bands at 301 k-points) to 22 min (64 atoms, 54 k-points, bands at 141 k-points) on 16 vCPUs, summing to 32 min.", "The learned potential PET-OMat, first guess at the structure, which DFT may not use (2 atoms): 12 s on 4 vCPUs (AMD EPYC).", "The learned potential PET-OMat, relaxations of the shaken end members, with the choice of their supercell (64 atoms): 15 s on 4 vCPUs (Intel Xeon).", "icet and the learned potential PET-OMat, search for a special quasirandom structure, and its relaxation to start DFT from, 2 runs (64 atoms): 17 to 32 s each on 4 vCPUs.", "HSE06 single point with band energies (64 atoms, 8 k-points, bands at 4 k-points, spin-polarised): 7.2 min on 32 vCPUs (Intel Xeon).", "Together these used 17 vCPU-hours.", "Its runs, timed or not, include those on its pure end members."]}}